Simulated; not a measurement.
{"formula": "AgNiCo3O8", "space_group": "C2/m", "property": "magnetic ground state among collinear orders", "method": {"name": "r²SCAN+U (U = 2.4 eV on Ni and 2.3 eV on Co)", "program": "dft", "known_error": "On oxides and halides with a U in our tests, it told rightly whether a magnet has a net moment or is an antiferromagnet in 158 of 184, missed measured ordered moments by 0.3 μB on average, and gave an order to 10 of 11 that really have none. Its competing phases and elements may have used one too. Put on one zero, their energies agreed within 0.13 meV per atom in nine of ten, but about one magnetic run in fifty ended in another state."}, "notes": ["The moments are spins alone, and a site's is that within a sphere whose radius is about 0.4 of its atom's shortest bond.", "A label such as Co2 counts that element's sites, in the structure's order.", "In our tests on oxides, the gap in r²SCAN with a U missed measured ones by 0.5 eV on average, and was about as often too wide as too narrow.", "With a U, an order of the d orbitals can distort a crystal far more than it really does."], "caution": "Some of these results are doubtful; see the notes after them.", "structure": {"cell": {"a": 9.817, "b": 5.621, "c": 5.834, "beta": 112.4}, "sites": [["Ag", "2a", 0, 0, 0], ["Ni", "2d", 0, 0.5, 0.5], ["Co", "2c", 0, 0, 0.5], ["Co", "4f", 0.25, 0.25, 0.5], ["O", "4i", 0.207, 0, 0.6735], ["O", "4i", 0.2951, 0, 0.3291], ["O", "8j", 0.0451, 0.2398, 0.3141]], "relaxed_in": "r²SCAN+U (U = 2.4 eV on Ni and 2.3 eV on Co)", "starting_structure": "a calculated one, made by putting other elements into a structure from the Materials Project or the Crystallography Open Database and relaxing it with the learned potential PET-OMat"}, "values": {"magnetic_order": "antiferromagnetic", "kind_of_order_is_decided_in_this_method": true, "net_moment_μB_per_formula_unit": 0.0, "site_moments_μB": {"Ni": [1.04, -1.04], "Co2": [1.04, -1.04], "O2": [0.04, -0.04]}, "list_of_orders": [{"order": "the ground state's order (spins opposed in none of the Co2–Co2 pairs at 2.81 Å, all of the Co2–Ni pairs at 2.82 Å and none at 5.62 Å)", "energy_meV_per_magnetic_atom": -15.8}, {"order": "spins opposed in none of the Co2–Co2 pairs at 2.81 Å, none of the Co2–Ni pairs at 2.82 Å and all at 5.62 Å", "energy_meV_per_magnetic_atom": -15.7}, {"order": "spins opposed in none of the Co2–Co2 pairs at 2.81 Å, half of the Co2–Ni pairs at 2.82 Å and half at 5.62 Å", "energy_meV_per_magnetic_atom": -10.8}, {"order": "parallel spins on Ni and Co2 with Ag opposed", "energy_meV_per_magnetic_atom": 0}]}, "ground_state": {"method": "r²SCAN+U", "program": "dft", "energy_above_hull_meV_per_atom": 108}, "notes_on_the_results": {"notes": ["By their coarse meshes of k-points, the list's energies can be several meV off.", "The crystal's relaxation began in space group R-3m with 13 atoms in the primitive cell, and didn't keep that symmetry.", "Spins are parallel out to 2.81 Å, and opposed in all of the Co2–Ni pairs at 2.83 Å.", "This is the lowest state found from 39 collinear starts. The list's distances and energies, per magnetic atom, are from rougher runs with fewer k-points, on the structure relaxed from parallel spins. With the two compared states relaxed and with the full k-points, this state lies 17.8 meV per magnetic atom below the state whose large Ni and Co spins are parallel. The list leaves out further states, from −4.0 up. The atoms that count as magnetic here are all of the Ni and 2/3 of the Co.", "The electrons with a U may settle in several states, and this is the lowest that a search found in this cell. The orbitals with a U have less symmetry than the starting structure, and the atoms were free to follow. A run that starts from free atoms' orbitals, with high parallel spins, ends instead in another metallic state. That lies 12 meV per atom above the lowest state that a search of the orbitals finds, with both on a starting guess that a learned potential had relaxed and DFT hadn't."]}}